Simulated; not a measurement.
{"formula": "Na2TbAcSe4", "space_group": "P2/m", "property": "relaxed structure and formation energy", "method": {"name": "r²SCAN+rVV10", "program": "our DFT code", "known_error": "On compounds with a large volume per atom in our tests, it missed measured formation enthalpies by 0.06 eV per atom and volumes by 1.7% on average."}, "notes": ["A learned potential took the relaxation's first steps, and DFT finished it. No distortion of lower symmetry was looked for, except any that an order of spins or orbitals brings, so the crystal may be unstable against one.", "The values with spin–orbit coupling rest on a further run, with no atom moved. All the others leave it out. In our tests on six compounds, our DFT code and VASP differed by 0.01 eV per atom on average in the coupling's effect on the formation energy.", "The hull is built from a list of measured and predicted phases of these elements, in the same method. Most of those were relaxed by a learned potential and then loosely by DFT, which in a few left the potential's cell as it was.", "A label such as Na1 counts that element's sites, in the structure's order.", "The formation energy is relative to bcc Na, hcp Tb (taken without spin, though weak 5d moments would lower that metal by about 20 meV per atom in r²SCAN with 4f frozen), fcc Ac and trigonal Se.", "Our list of phases has no other structure of this formula, so none was compared.", "Tb is calculated as trivalent, with its 4f electrons held in the core, so their moment and levels are left out. Its PAW file is pslibrary's, regenerated with an added f projector that was set by agreement with VASP.", "Holding 4f in the core leaves false steps in formation energy from one lanthanide to the next. The energy above the hull mostly cancels these steps. A frozen 4f shell overstates the lanthanides' contraction. In our r²SCAN tests against measured cells, insulators' volumes were typically 2% too large with Pr or Nd and 1 to 2% too small with Dy to Tm, against 0.5% too large with Y, La or Lu.", "Actinium has no stable isotope, so this crystal is radioactive.", "The gap in r²SCAN+rVV10 is usually too narrow, but the 4f levels that are left out, above all Pr's and Tb's, can really lie inside a wide gap, and make the real one narrower still.", "With spin–orbit coupling a gap in r²SCAN+rVV10 is usually too narrow, so it needn't be nearer the real one than the gap without.", "Its values with spin–orbit coupling are our DFT code's without it, plus the changes that VASP finds in r²SCAN, since our DFT code can't add it with our PAW files that hold 4f electrons in the core."], "structure": {"cell": {"a": 7.318, "b": 4.3, "c": 7.478, "beta": 109.85}, "sites": [["Na", "1a", 0, 0, 0], ["Na", "1f", 0, 0.5, 0.5], ["Tb", "1e", 0.5, 0.5, 0], ["Ac", "1g", 0.5, 0, 0.5], ["Se", "2m", 0.2636, 0, 0.77], ["Se", "2n", 0.2551, 0.5, 0.2334]], "relaxed_in": "r²SCAN+rVV10", "before_relaxation": {"source": "a calculated one from the Alexandria database", "space_group": "P2/m", "cell": {"a": 7.453, "b": 4.342, "c": 7.54, "beta": 109.68}, "sites": [["Na", "1a", 0, 0, 0], ["Na", "1f", 0, 0.5, 0.5], ["Tb", "1e", 0.5, 0.5, 0], ["Ac", "1g", 0.5, 0, 0.5], ["Se", "2m", 0.2675, 0, 0.7707], ["Se", "2n", 0.2594, 0.5, 0.2357]]}}, "values": {"formation_energy_eV_per_atom": -1.974, "energy_above_hull_meV_per_atom": 23, "band_gap_eV": 2.37, "gap_is_direct": false, "least_direct_gap_eV": 2.43, "density_g_per_cm3": 5.61, "volume_Å3_per_atom": 27.67, "magnetic_order_without_4f_moments": "none", "formation_energy_with_spin_orbit_eV_per_atom": -1.963, "band_gap_with_spin_orbit_eV": 2.24, "least_direct_gap_with_spin_orbit_eV": 2.28, "dimensions_of_bonding": 3, "is_polar": false, "nearest_neighbours_Å": {"Tb–Se": 2.9, "Na–Se": 2.99, "Ac–Se": 3.06}, "neighbours": {"Na1": "6 Se at 2.99 Å [NaSe₆ octahedron, angles 86 to 94°]", "Na2": "6 Se (4 at 3.13 and 2 at 3.16 Å) [NaSe₆ octahedron, angles 87 to 93°]", "Tb": "6 Se (2 at 2.90 and 4 at 2.92 Å) [TbSe₆ octahedron, angles 85 to 95°]", "Ac": "6 Se (4 at 3.06 and 2 at 3.07 Å) [AcSe₆ octahedron, angles 85 to 95°]", "Se1": "2 Tb at 2.92 Å, 3 Na (1 at 2.99 and 2 at 3.13 Å) and 1 Ac at 3.07 Å", "Se2": "1 Tb at 2.90 Å, 3 Na (2 at 2.99 and 1 at 3.16 Å) and 2 Ac at 3.06 Å"}, "lowest_mixture_of_other_formulas": [{"formula": "NaAcSe2", "space_group": "R-3m", "share_of_atoms": 0.5, "formation_energy_eV_per_atom": -2.0, "structure_is_by_analogy": true}, {"formula": "NaTbSe2", "space_group": "R-3m", "share_of_atoms": 0.5, "formation_energy_eV_per_atom": -1.994, "structure_is_from": "the Materials Project"}], "energy_above_that_mixture_meV_per_atom": 23}, "notes_on_the_results": {"notes": ["Through its 6 Se, Na1 shares edges with 6 Na, 4 Tb and 2 Ac, and corners with 6 Ac. Through its 6 Se, Na2 shares edges with 6 Na, 2 Tb and 4 Ac, and corners with 6 Tb. Through its 6 Se, Tb shares edges with 6 Na, 2 Tb and 4 Ac, and corners with 6 Na. Through its 6 Se, Ac shares edges with 6 Na, 4 Tb and 2 Ac, and corners with 6 Na.", "No moments survive from a start with parallel spins.", "The band gap is indirect, from a point near k = (0, 0.12, 0) to the zone-boundary point k = (0.5, 0.5, −0.5). The least direct gap lies at Γ. Here k is in the reciprocal axes of the conventional cell.", "In VASP's r²SCAN, the gap with spin–orbit coupling is 2.29 eV, against 2.42 eV without it. Its band edges weren't searched for again with spin–orbit coupling, so its gap with that may be too wide."]}, "run_times": {"relaxation_and_ground_state": ["The learned potential PET-OMat, first guess at the structure, which DFT may not use (8 atoms): 14 s on 4 vCPUs (AMD EPYC).", "Our DFT code, r²SCAN+rVV10 single point, 2 runs (8 atoms): 19 s (168 k-points) and 26 s (48 k-points, spin-polarised) on 4 vCPUs (AMD EPYC).", "Our DFT code, r²SCAN+rVV10 relaxation (8 atoms, 48 k-points, 6 steps): 49 s on 4 vCPUs (AMD EPYC).", "Our DFT code, r²SCAN+rVV10 single point with band energies (8 atoms, 48 k-points, bands at 109 k-points): 7 s on 16 vCPUs (AMD EPYC).", "Our DFT code, r²SCAN+rVV10 single point with band energies (8 atoms, 48 k-points, bands at 30 k-points): 15 s on 4 vCPUs (AMD EPYC)."]}}